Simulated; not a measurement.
{"material": "amorphous Ga₀.₇Ti₀.₃O₁.₆₅ on InGaAs₂", "family": "amorphous insulators on silicon, germanium and other cubic channels", "design": {"channel": "InGaAs2", "host": "Ga", "guest": "Ti", "share": 0.3, "nitrogen": 0}, "what": "one periodic stack of amorphous Ga₀.₇Ti₀.₃O₁.₆₅ and InGaAs₂(001), with two interfaces", "formula": "Ga66In24Ti18As40O111", "method": "A stack is periodic, with two abrupt interfaces on InGaAs₂(001), and has no native oxide, interlayer, hydrogen or fixed charge. Both of the channel's faces end in Ga and In. The insulator has just enough extra anions to take the electrons of the faces' cut bonds. The channel is an unstrained, ordered cell of eight atoms, and not a random alloy. The insulator was melted and quenched between the faces by the learned potential PET-MAD, with every mass set to 25 u, under restraints that keep the channel whole, its back bonds free of anions, the anions apart and the film unpolarised. Then r²SCAN relaxed it for up to about eight steps at one k-point, with the channel's inner planes held, and lined up the two sides by the potentials at their atoms. The insulator's edges are medians over 6 cells of the glass alone, which PET-MAD quenched and r²SCAN relaxed. They are from PBE0 with 1/ε∞ of exact exchange, in one snapshot of PET-MAD's zero-point and 300 K vibrations. The channel's edges are HSE06's at r²SCAN's lattice, with the valence edge raised as spin–orbit coupling raises r²SCAN's. The code is our DFT code, but for the channel's lattice and spin–orbit shift and the glass's ε∞, which are VASP's.", "check_against_measurements": {"summary": "This method failed its check, against internal photoemission from one group on 12 channels and photoemission from seven groups on silicon. Between channels, a change in the insulator's conduction edge over the channel's valence edge was 0.68 eV off (root mean square), where 0.5 was allowed and predicting no change gives 0.70. A change of insulator was 0.69 eV off for electrons, against 0.64, and 0.87 for holes, against 0.92. Without silica, both were about twice as far off as predicting no change. Against internal photoemission, the conduction edges of insulators other than silica lay 0.5 eV too low on silicon, on average, and 0.5 eV too high on germanium. Barriers for holes were 0.7 eV too high on average, and Al₂O₃'s and HfO₂'s on silicon 0.9 to 2.3 eV too high. Nine of the alloy channels weren't compared, SiGe among them. The channel's gap, which the barrier for electrons subtracts, is unchecked, as are the density, the permittivity and the bonds.", "properties": {}}, "caveats": ["The potential feels no long-range field, and it sets where the ions near the interface end up, and so the interface's dipole. Melting eight pairs again in r²SCAN moved their mean barriers by up to 0.7 eV, and the standard errors leave that out.", "A stack has a gap if r²SCAN gives it over 0.3 eV at its one k-point. The others are averaged in, and the mean is unsound if they are the majority.", "By our own rule, a cell is partly crystallised if its cations' strongest Bragg peak is over half a perfect crystal's. Glassy ones have 0.15 to 0.4 of it, and some lie between.", "The hybrid's gaps of these glasses can miss those of real films by about 2 eV either way. Silica's is 9.9 eV against a measured 8.9 (Afanas'ev and Stesmans, 2000)."], "this_stack": {"electron_barrier_ev": 1.484, "hole_barrier_ev": 3.219, "r2scan_gap_at_one_k_point_ev": 1.395}, "mean_of_all_stacks": {"electron_barrier_ev": 1.625, "hole_barrier_ev": 3.078, "percent_with_a_gap": 100.0}, "partly_crystallised": false, "strongest_bragg_peak_of_the_cations": 0.176, "mean_atom_of_the_channel_faces": {"bonds_to_insulator_anions": 2.312, "bonds_to_insulator_cations": 0.312, "bonds_along_the_face": 0.0, "share_with_under_four_bonds": 0.062}, "largest_force_left_ev_angstrom": 0.075, "quench_ps": 14.1, "structure_from_learned_potential": {"lattice_angstrom": [[11.782, 0.0, 0.0], [0.0, 11.782, 0.0], [0.0, 0.0, 32.374]], "sites_fractional": [["Ga", 0.0152, 0.9917, 0.4533], ["In", 0.2339, 0.2369, 0.4673], ["Ga", 0.9631, 0.4745, 0.4546], ["In", 0.2492, 0.7555, 0.4518], ["Ga", 0.4763, 0.9801, 0.4485], ["In", 0.7455, 0.2676, 0.4406], ["Ga", 0.5003, 0.5609, 0.4657], ["In", 0.7604, 0.7593, 0.4576], ["As", 0.1102, 0.3671, 0.4148], ["As", 0.3814, 0.1386, 0.4115], ["As", 0.1158, 0.8724, 0.404], ["As", 0.3928, 0.6373, 0.408], ["As", 0.5943, 0.3945, 0.4101], ["As", 0.8918, 0.1249, 0.4107], ["As", 0.62, 0.8761, 0.4093], ["As", 0.8826, 0.6259, 0.41], ["Ga", 0.0023, 0.2504, 0.3643], ["In", 0.2546, 0.006, 0.3644], ["Ga", 0.9987, 0.7471, 0.3627], ["In", 0.2499, 0.5004, 0.3688], ["Ga", 0.4993, 0.2554, 0.3641], ["In", 0.7531, 0.0035, 0.3644], ["Ga", 0.5073, 0.7534, 0.3627], ["In", 0.746, 0.4999, 0.3644], ["As", 0.1151, 0.125, 0.3184], ["As", 0.385, 0.375, 0.3184], ["As", 0.1151, 0.625, 0.3184], ["As", 0.385, 0.875, 0.3184], ["As", 0.6151, 0.125, 0.3184], ["As", 0.885, 0.375, 0.3184], ["As", 0.6151, 0.625, 0.3184], ["As", 0.885, 0.875, 0.3184], ["Ga", 0.0, 0.0, 0.2729], ["In", 0.25, 0.25, 0.2729], ["Ga", 0.0, 0.5, 0.2729], ["In", 0.25, 0.75, 0.2729], ["Ga", 0.5, 0.0, 0.2729], ["In", 0.75, 0.25, 0.2729], ["Ga", 0.5, 0.5, 0.2729], ["In", 0.75, 0.75, 0.2729], ["As", 0.1151, 0.375, 0.2274], ["As", 0.385, 0.125, 0.2274], ["As", 0.1151, 0.875, 0.2274], ["As", 0.385, 0.625, 0.2274], ["As", 0.6151, 0.375, 0.2274], ["As", 0.885, 0.125, 0.2274], ["As", 0.6151, 0.875, 0.2274], ["As", 0.885, 0.625, 0.2274], ["Ga", 0.0, 0.25, 0.182], ["In", 0.25, 0.0, 0.182], ["Ga", 0.0, 0.75, 0.182], ["In", 0.25, 0.5, 0.182], ["Ga", 0.5, 0.25, 0.182], ["In", 0.75, 0.0, 0.182], ["Ga", 0.5, 0.75, 0.182], ["In", 0.75, 0.5, 0.182], ["As", 0.1151, 0.125, 0.1365], ["As", 0.385, 0.375, 0.1365], ["As", 0.1151, 0.625, 0.1365], ["As", 0.385, 0.875, 0.1365], ["As", 0.6151, 0.125, 0.1365], ["As", 0.885, 0.375, 0.1365], ["As", 0.6151, 0.625, 0.1365], ["As", 0.885, 0.875, 0.1365], ["Ga", 0.0082, 0.9935, 0.089], ["In", 0.2534, 0.244, 0.0897], ["Ga", 0.0005, 0.4959, 0.0915], ["In", 0.2524, 0.7491, 0.0939], ["Ga", 0.5054, 0.9995, 0.0914], ["In", 0.7565, 0.2446, 0.0902], ["Ga", 0.5098, 0.4926, 0.0924], ["In", 0.7551, 0.748, 0.0892], ["As", 0.1113, 0.3675, 0.0459], ["As", 0.4055, 0.1321, 0.0445], ["As", 0.1459, 0.8848, 0.0465], ["As", 0.3961, 0.6234, 0.0525], ["As", 0.6382, 0.3852, 0.0441], ["As", 0.8868, 0.1215, 0.0413], ["As", 0.6256, 0.8846, 0.0445], ["As", 0.8955, 0.6225, 0.0447], ["Ga", 0.9873, 0.2592, 0.9957], ["In", 0.324, 0.9796, 0.9962], ["Ga", 0.0433, 0.7371, 0.0096], ["In", 0.2416, 0.5178, 0.0133], ["Ga", 0.535, 0.2553, 1.0], ["In", 0.735, 0.0256, 0.9924], ["Ga", 0.5112, 0.7436, 0.0078], ["In", 0.7789, 0.4955, 0.9925], ["O", 0.9751, 0.4282, 0.7797], ["O", 0.2241, 0.6711, 0.6475], ["Ti", 0.0947, 0.4278, 0.7364], ["Ga", 0.8685, 0.8875, 0.5319], ["O", 0.2196, 0.3669, 0.5169], ["O", 0.4128, 0.9825, 0.8103], ["Ga", 0.4146, 0.4444, 0.9306], ["O", 0.8397, 0.45, 0.561], ["O", 0.5251, 0.228, 0.8778], ["Ga", 0.4594, 0.8809, 0.926], ["O", 0.8358, 0.6036, 0.7438], ["O", 0.4724, 0.3231, 0.9556], ["O", 0.7414, 0.529, 0.9309], ["O", 0.8939, 0.3566, 0.8687], ["O", 0.1329, 0.634, 0.9813], ["O", 0.9132, 0.9775, 0.7434], ["O", 0.7336, 0.4027, 0.7659], ["Ga", 0.872, 0.6042, 0.6892], ["O", 0.1474, 0.4876, 0.6854], ["O", 0.9619, 0.762, 0.7876], ["Ga", 0.2484, 0.3267, 0.6435], ["Ga", 0.213, 0.0784, 0.5977], ["Ga", 0.9857, 0.3311, 0.8261], ["O", 0.3763, 0.3477, 0.6741], ["O", 0.1859, 0.6261, 0.5558], ["Ga", 0.5047, 0.5033, 0.5661], ["O", 0.2816, 0.4906, 0.9527], ["O", 0.044, 0.178, 0.9535], ["O", 0.6026, 0.7323, 0.6336], ["O", 0.1307, 0.2863, 0.8372], ["O", 0.8014, 0.746, 0.9089], ["O", 0.5121, 0.8078, 0.556], ["Ga", 0.0177, 0.2276, 0.6698], ["O", 0.4648, 0.3536, 0.5818], ["Ti", 0.6502, 0.6492, 0.9244], ["Ga", 0.3919, 0.6592, 0.8785], ["Ti", 0.918, 0.8638, 0.925], ["O", 0.5973, 0.813, 0.9192], ["O", 0.9198, 0.2313, 0.5357], ["O", 0.191, 0.8201, 0.8257], ["Ga", 0.6186, 0.1832, 0.7104], ["Ga", 0.5378, 0.1262, 0.9192], ["O", 0.587, 0.4512, 0.6363], ["O", 0.9752, 0.3291, 0.7113], ["O", 0.1417, 0.0732, 0.4805], ["Ti", 0.5352, 0.1724, 0.5196], ["O", 0.008, 0.9845, 0.9028], ["Ti", 0.9575, 0.6114, 0.7882], ["Ga", 0.8369, 0.3842, 0.6143], ["O", 0.5481, 0.0281, 0.4983], ["O", 0.2813, 0.9889, 0.5602], ["O", 0.2108, 0.5883, 0.4652], ["Ga", 0.6423, 0.702, 0.5353], ["O", 0.1657, 0.8354, 0.5041], ["Ga", 0.245, 0.9727, 0.5069], ["O", 0.7592, 0.7128, 0.6798], ["Ti", 0.1483, 0.6422, 0.6966], ["O", 0.5895, 0.4348, 0.8353], ["O", 0.8372, 0.5952, 0.8315], ["O", 0.3507, 0.9103, 0.4702], ["O", 0.1714, 0.2263, 0.6767], ["O", 0.9, 0.9016, 0.4763], ["O", 0.2828, 0.2176, 0.6006], ["Ti", 0.9091, 0.592, 0.5445], ["O", 0.3585, 0.3954, 0.8763], ["O", 0.3478, 0.955, 0.7204], ["O", 0.0639, 0.5879, 0.8303], ["O", 0.4048, 0.8239, 0.9763], ["Ti", 0.7023, 0.9052, 0.8888], ["O", 0.41, 0.6088, 0.5956], ["O", 0.2388, 0.1953, 0.9086], ["Ga", 0.2579, 0.5787, 0.6041], ["O", 0.6672, 0.2501, 0.5037], ["O", 0.5526, 0.8027, 0.7203], ["O", 0.3807, 0.8264, 0.6469], ["O", 0.3863, 0.2176, 0.5143], ["Ga", 0.2469, 0.0876, 0.7003], ["O", 0.5685, 0.1078, 0.5688], ["Ga", 0.1208, 0.7705, 0.5508], ["Ga", 0.6872, 0.691, 0.7354], ["O", 0.1118, 0.8251, 0.6049], ["Ti", 0.7198, 0.8487, 0.6442], ["Ti", 0.656, 0.5793, 0.6472], ["O", 0.6289, 0.6508, 0.8627], ["O", 0.7751, 0.1895, 0.7175], ["O", 0.901, 0.3714, 0.9687], ["O", 0.4266, 0.0281, 0.9384], ["Ga", 0.2216, 0.8498, 0.6457], ["Ti", 0.3778, 0.3246, 0.7445], ["O", 0.0135, 0.5281, 0.507], ["Ti", 0.6758, 0.56, 0.8252], ["O", 0.6154, 0.6567, 0.9799], ["O", 0.5709, 0.0613, 0.7441], ["O", 0.1992, 0.9983, 0.8692], ["Ga", 0.4977, 0.3245, 0.6398], ["O", 0.856, 0.0225, 0.5572], ["Ti", 0.9196, 0.1378, 0.5847], ["O", 0.1898, 0.9866, 0.958], ["Ga", 0.8621, 0.8799, 0.7931], ["O", 0.7961, 0.6554, 0.5151], ["O", 0.9631, 0.8238, 0.9728], ["O", 0.2257, 0.3678, 0.7523], ["Ga", 0.3209, 0.3171, 0.5577], ["Ga", 0.4024, 0.8145, 0.7056], ["O", 0.8578, 0.8418, 0.6233], ["Ga", 0.4663, 0.7537, 0.6065], ["Ga", 0.8525, 0.3144, 0.7499], ["Ga", 0.6735, 0.128, 0.6119], ["O", 0.5999, 0.6742, 0.4808], ["O", 0.4545, 0.4932, 0.5127], ["O", 0.4446, 0.4719, 0.7548], ["O", 0.9515, 0.6047, 0.5979], ["Ga", 0.6018, 0.4469, 0.7413], ["O", 0.7233, 0.9558, 0.6886], ["O", 0.8159, 0.1062, 0.6334], ["O", 0.0025, 0.7834, 0.8799], ["O", 0.9279, 0.2158, 0.7885], ["O", 0.6188, 0.5656, 0.7031], ["O", 0.9582, 0.2895, 0.6231], ["O", 0.9926, 0.9828, 0.8161], ["O", 0.6091, 0.0188, 0.8862], ["Ga", 0.1457, 0.5632, 0.9287], ["O", 0.2264, 0.0105, 0.65], ["O", 0.134, 0.0552, 0.7432], ["O", 0.8037, 0.4986, 0.6526], ["O", 0.9808, 0.5697, 0.9175], ["O", 0.0885, 0.5907, 0.7479], ["O", 0.3545, 0.1664, 0.7305], ["O", 0.8434, 0.3858, 0.4769], ["Ga", 0.9483, 0.4121, 0.9159], ["Ga", 0.4223, 0.6192, 0.7704], ["Ga", 0.415, 0.0456, 0.761], ["O", 0.2384, 0.4274, 0.6005], ["Ga", 0.6393, 0.924, 0.7365], ["O", 0.791, 0.9594, 0.9348], ["O", 0.6224, 0.1504, 0.9683], ["Ga", 0.0049, 0.0886, 0.7753], ["O", 0.1373, 0.8308, 0.6955], ["O", 0.6349, 0.5869, 0.5744], ["Ti", 0.074, 0.911, 0.8554], ["O", 0.7114, 0.8516, 0.5278], ["O", 0.3345, 0.6896, 0.7301], ["O", 0.9911, 0.0719, 0.6791], ["O", 0.5429, 0.3096, 0.7234], ["O", 0.418, 0.2735, 0.796], ["O", 0.4834, 0.5809, 0.9142], ["O", 0.0602, 0.0966, 0.5911], ["Ga", 0.3135, 0.9145, 0.843], ["Ga", 0.8374, 0.0644, 0.6892], ["O", 0.5938, 0.6217, 0.7789], ["O", 0.1113, 0.4052, 0.9131], ["O", 0.2349, 0.638, 0.8897], ["O", 0.7332, 0.8278, 0.7638], ["O", 0.3902, 0.8186, 0.88], ["Ga", 0.9064, 0.6547, 0.8788], ["Ga", 0.0498, 0.9483, 0.7123], ["Ti", 0.4782, 0.3306, 0.844], ["Ga", 0.978, 0.7448, 0.6196], ["Ti", 0.2111, 0.3212, 0.8823], ["Ga", 0.1926, 0.6666, 0.8351], ["O", 0.002, 0.6731, 0.6731], ["O", 0.7438, 0.2708, 0.587], ["O", 0.3519, 0.6359, 0.8215], ["O", 0.7862, 0.9008, 0.8422], ["Ga", 0.5957, 0.9434, 0.5526], ["O", 0.9626, 0.7676, 0.5485], ["Ti", 0.1322, 0.0819, 0.9238], ["O", 0.6484, 0.9516, 0.6087], ["Ga", 0.1763, 0.5186, 0.5118], ["Ti", 0.8029, 0.3185, 0.5301], ["O", 0.5804, 0.1915, 0.6531]]}, "structure_after_r2scan": {"lattice_angstrom": [[11.782, 0.0, 0.0], [0.0, 11.782, 0.0], [0.0, 0.0, 32.374]], "sites_fractional": [["Ga", 0.0091, 0.9864, 0.453], ["In", 0.2264, 0.2307, 0.4676], ["Ga", 0.9559, 0.4662, 0.4518], ["In", 0.2468, 0.7525, 0.452], ["Ga", 0.47, 0.9749, 0.4495], ["In", 0.738, 0.2602, 0.4397], ["Ga", 0.486, 0.5507, 0.4642], ["In", 0.7479, 0.7468, 0.4556], ["As", 0.1082, 0.3625, 0.4141], ["As", 0.3796, 0.1372, 0.4129], ["As", 0.1131, 0.869, 0.4041], ["As", 0.3884, 0.6367, 0.4061], ["As", 0.5894, 0.3908, 0.4098], ["As", 0.8888, 0.1229, 0.4109], ["As", 0.6142, 0.874, 0.4095], ["As", 0.8797, 0.6227, 0.409], ["Ga", 0.9996, 0.2479, 0.3637], ["In", 0.2528, 0.0038, 0.3648], ["Ga", 0.9964, 0.7455, 0.3622], ["In", 0.2475, 0.498, 0.3679], ["Ga", 0.4972, 0.2521, 0.3637], ["In", 0.7506, 0.0007, 0.3646], ["Ga", 0.505, 0.7521, 0.3619], ["In", 0.7427, 0.4968, 0.3641], ["As", 0.1151, 0.125, 0.3184], ["As", 0.385, 0.375, 0.3184], ["As", 0.1151, 0.625, 0.3184], ["As", 0.385, 0.875, 0.3184], ["As", 0.6151, 0.125, 0.3184], ["As", 0.885, 0.375, 0.3184], ["As", 0.6151, 0.625, 0.3184], ["As", 0.885, 0.875, 0.3184], ["Ga", 0.0, 0.0, 0.2729], ["In", 0.25, 0.25, 0.2729], ["Ga", 0.0, 0.5, 0.2729], ["In", 0.25, 0.75, 0.2729], ["Ga", 0.5, 0.0, 0.2729], ["In", 0.75, 0.25, 0.2729], ["Ga", 0.5, 0.5, 0.2729], ["In", 0.75, 0.75, 0.2729], ["As", 0.1151, 0.375, 0.2274], ["As", 0.385, 0.125, 0.2274], ["As", 0.1151, 0.875, 0.2274], ["As", 0.385, 0.625, 0.2274], ["As", 0.6151, 0.375, 0.2274], ["As", 0.885, 0.125, 0.2274], ["As", 0.6151, 0.875, 0.2274], ["As", 0.885, 0.625, 0.2274], ["Ga", 0.0, 0.25, 0.182], ["In", 0.25, 0.0, 0.182], ["Ga", 0.0, 0.75, 0.182], ["In", 0.25, 0.5, 0.182], ["Ga", 0.5, 0.25, 0.182], ["In", 0.75, 0.0, 0.182], ["Ga", 0.5, 0.75, 0.182], ["In", 0.75, 0.5, 0.182], ["As", 0.1151, 0.125, 0.1365], ["As", 0.385, 0.375, 0.1365], ["As", 0.1151, 0.625, 0.1365], ["As", 0.385, 0.875, 0.1365], ["As", 0.6151, 0.125, 0.1365], ["As", 0.885, 0.375, 0.1365], ["As", 0.6151, 0.625, 0.1365], ["As", 0.885, 0.875, 0.1365], ["Ga", 0.0054, 0.9952, 0.0891], ["In", 0.2492, 0.2483, 0.0898], ["Ga", 0.9973, 0.4974, 0.0911], ["In", 0.2484, 0.7532, 0.0938], ["Ga", 0.5016, 0.0025, 0.0914], ["In", 0.7535, 0.2474, 0.0896], ["Ga", 0.5066, 0.4948, 0.0921], ["In", 0.7513, 0.7507, 0.0892], ["As", 0.1038, 0.3665, 0.0451], ["As", 0.3988, 0.1346, 0.045], ["As", 0.1385, 0.8859, 0.0454], ["As", 0.3887, 0.6235, 0.0523], ["As", 0.6315, 0.387, 0.0434], ["As", 0.881, 0.1202, 0.0407], ["As", 0.6186, 0.8858, 0.0445], ["As", 0.8872, 0.6219, 0.0446], ["Ga", 0.9765, 0.2595, 0.9949], ["In", 0.3114, 0.9851, 0.9965], ["Ga", 0.0316, 0.7385, 0.0096], ["In", 0.2307, 0.5214, 0.0136], ["Ga", 0.5243, 0.2575, 0.0002], ["In", 0.7232, 0.0289, 0.9926], ["Ga", 0.4986, 0.7485, 0.0083], ["In", 0.7696, 0.4973, 0.9914], ["O", 0.9486, 0.4272, 0.7787], ["O", 0.2004, 0.6648, 0.648], ["Ti", 0.0694, 0.428, 0.7353], ["Ga", 0.8607, 0.8713, 0.5286], ["O", 0.2081, 0.3604, 0.5177], ["O", 0.3917, 0.9797, 0.8091], ["Ga", 0.3981, 0.4434, 0.9307], ["O", 0.8507, 0.4425, 0.5563], ["O", 0.5103, 0.2329, 0.8776], ["Ga", 0.4419, 0.8838, 0.9261], ["O", 0.8126, 0.6082, 0.7451], ["O", 0.4577, 0.3225, 0.9558], ["O", 0.7232, 0.5304, 0.9303], ["O", 0.8774, 0.3528, 0.8684], ["O", 0.1189, 0.6335, 0.9812], ["O", 0.892, 0.973, 0.7435], ["O", 0.7108, 0.3953, 0.7631], ["Ga", 0.8431, 0.609, 0.6902], ["O", 0.1122, 0.4865, 0.6842], ["O", 0.9404, 0.7603, 0.7903], ["Ga", 0.2239, 0.3194, 0.6438], ["Ga", 0.2043, 0.0742, 0.5981], ["Ga", 0.9645, 0.3283, 0.8244], ["O", 0.3453, 0.3494, 0.6769], ["O", 0.1684, 0.6188, 0.5562], ["Ga", 0.4875, 0.5003, 0.5665], ["O", 0.265, 0.4879, 0.9531], ["O", 0.0277, 0.1832, 0.9504], ["O", 0.5733, 0.7261, 0.6337], ["O", 0.1114, 0.288, 0.8345], ["O", 0.7833, 0.7452, 0.9107], ["O", 0.4971, 0.7829, 0.5512], ["Ga", 0.9948, 0.2247, 0.6682], ["O", 0.4412, 0.3566, 0.5842], ["Ti", 0.6317, 0.6515, 0.9252], ["Ga", 0.3731, 0.6597, 0.8791], ["Ti", 0.901, 0.8638, 0.9258], ["O", 0.5801, 0.8171, 0.9195], ["O", 0.8759, 0.2107, 0.5364], ["O", 0.171, 0.8176, 0.826], ["Ga", 0.5943, 0.187, 0.7101], ["Ga", 0.524, 0.1307, 0.9193], ["O", 0.5495, 0.4607, 0.6401], ["O", 0.9544, 0.3228, 0.7109], ["O", 0.1351, 0.0693, 0.4811], ["Ti", 0.5211, 0.167, 0.52], ["O", 0.9917, 0.9826, 0.9031], ["Ti", 0.935, 0.6102, 0.7893], ["Ga", 0.8326, 0.4039, 0.6116], ["O", 0.5398, 0.0153, 0.5025], ["O", 0.266, 0.9772, 0.5616], ["O", 0.2341, 0.5851, 0.4694], ["Ga", 0.6366, 0.6799, 0.533], ["O", 0.1549, 0.8312, 0.5038], ["Ga", 0.2354, 0.9671, 0.5073], ["O", 0.7317, 0.7169, 0.6803], ["Ti", 0.1141, 0.6431, 0.6951], ["O", 0.5711, 0.4398, 0.8341], ["O", 0.816, 0.5945, 0.8332], ["O", 0.3451, 0.9056, 0.4719], ["O", 0.147, 0.2193, 0.6762], ["O", 0.8926, 0.8948, 0.474], ["O", 0.2783, 0.211, 0.6032], ["Ti", 0.9109, 0.5859, 0.5405], ["O", 0.3427, 0.3983, 0.8759], ["O", 0.3274, 0.9533, 0.7187], ["O", 0.0466, 0.5829, 0.8289], ["O", 0.3915, 0.8287, 0.9771], ["Ti", 0.6845, 0.9078, 0.8889], ["O", 0.3866, 0.603, 0.5942], ["O", 0.2226, 0.1949, 0.9048], ["Ga", 0.2356, 0.5705, 0.6052], ["O", 0.6491, 0.2493, 0.5021], ["O", 0.5329, 0.8062, 0.7184], ["O", 0.3571, 0.8212, 0.6445], ["O", 0.3698, 0.2072, 0.516], ["Ga", 0.2249, 0.0824, 0.7004], ["O", 0.5513, 0.133, 0.5708], ["Ga", 0.1118, 0.7654, 0.5504], ["Ga", 0.6611, 0.6957, 0.7356], ["O", 0.0895, 0.8194, 0.604], ["Ti", 0.6909, 0.8437, 0.639], ["Ti", 0.6318, 0.5798, 0.6481], ["O", 0.6054, 0.6573, 0.8634], ["O", 0.7513, 0.1897, 0.7128], ["O", 0.8888, 0.3718, 0.9685], ["O", 0.4129, 0.0318, 0.9383], ["Ga", 0.1979, 0.8449, 0.645], ["Ti", 0.3524, 0.3246, 0.7457], ["O", 0.0128, 0.5255, 0.5017], ["Ti", 0.6539, 0.568, 0.8259], ["O", 0.6021, 0.6606, 0.9803], ["O", 0.549, 0.0613, 0.7412], ["O", 0.1798, 0.9955, 0.8686], ["Ga", 0.4653, 0.332, 0.6422], ["O", 0.8858, 0.9935, 0.5595], ["Ti", 0.9122, 0.1245, 0.5831], ["O", 0.1764, 0.9957, 0.9581], ["Ga", 0.8413, 0.8795, 0.7924], ["O", 0.7888, 0.6363, 0.5131], ["O", 0.9472, 0.8264, 0.9741], ["O", 0.2016, 0.3713, 0.7517], ["Ga", 0.3059, 0.3086, 0.5586], ["Ga", 0.3827, 0.8124, 0.7036], ["O", 0.8257, 0.8199, 0.6162], ["Ga", 0.4431, 0.7482, 0.6033], ["Ga", 0.8312, 0.3112, 0.7483], ["Ga", 0.6534, 0.1841, 0.6084], ["O", 0.5925, 0.6593, 0.4786], ["O", 0.4501, 0.482, 0.5122], ["O", 0.4226, 0.4722, 0.7564], ["O", 0.9429, 0.5903, 0.5966], ["Ga", 0.578, 0.4459, 0.7416], ["O", 0.7001, 0.9562, 0.6828], ["O", 0.7815, 0.1088, 0.6233], ["O", 0.9833, 0.781, 0.8808], ["O", 0.9046, 0.2128, 0.7871], ["O", 0.6006, 0.5655, 0.7051], ["O", 0.9287, 0.2863, 0.623], ["O", 0.9733, 0.9841, 0.8164], ["O", 0.596, 0.0248, 0.8857], ["Ga", 0.13, 0.5604, 0.929], ["O", 0.2028, 0.0053, 0.65], ["O", 0.1049, 0.0532, 0.7391], ["O", 0.7815, 0.5046, 0.6517], ["O", 0.9648, 0.5655, 0.9176], ["O", 0.062, 0.5908, 0.7469], ["O", 0.3281, 0.165, 0.7321], ["O", 0.8365, 0.3784, 0.4759], ["Ga", 0.9358, 0.4068, 0.9151], ["Ga", 0.4031, 0.6214, 0.7709], ["Ga", 0.3948, 0.0424, 0.7597], ["O", 0.212, 0.4199, 0.6015], ["Ga", 0.623, 0.9271, 0.7322], ["O", 0.7749, 0.9599, 0.9349], ["O", 0.6101, 0.1523, 0.9683], ["Ga", 0.9807, 0.0845, 0.7739], ["O", 0.1097, 0.8285, 0.6942], ["O", 0.6231, 0.5757, 0.5751], ["Ti", 0.0535, 0.9084, 0.8552], ["O", 0.7051, 0.8333, 0.5241], ["O", 0.3183, 0.6916, 0.7306], ["O", 0.9568, 0.0666, 0.6734], ["O", 0.5154, 0.3086, 0.7252], ["O", 0.3906, 0.275, 0.7978], ["O", 0.4647, 0.5826, 0.9154], ["O", 0.0588, 0.1217, 0.5912], ["Ga", 0.2938, 0.9121, 0.8426], ["Ga", 0.8025, 0.0723, 0.679], ["O", 0.571, 0.6286, 0.78], ["O", 0.0977, 0.4028, 0.9117], ["O", 0.2162, 0.6371, 0.8897], ["O", 0.7112, 0.833, 0.7628], ["O", 0.3713, 0.8194, 0.8805], ["Ga", 0.8855, 0.6526, 0.881], ["Ga", 0.0189, 0.9473, 0.7088], ["Ti", 0.4608, 0.3338, 0.8436], ["Ga", 0.9549, 0.7347, 0.6159], ["Ti", 0.195, 0.3213, 0.8791], ["Ga", 0.1737, 0.6639, 0.8351], ["O", 0.972, 0.6755, 0.6718], ["O", 0.7104, 0.3164, 0.5862], ["O", 0.3331, 0.636, 0.8222], ["O", 0.7699, 0.8967, 0.8427], ["Ga", 0.5808, 0.916, 0.5462], ["O", 0.9543, 0.7523, 0.5455], ["Ti", 0.1159, 0.0831, 0.9222], ["O", 0.6191, 0.9294, 0.6007], ["Ga", 0.172, 0.513, 0.5112], ["Ti", 0.7813, 0.3216, 0.5283], ["O", 0.559, 0.2065, 0.6533]]}, "definitions": "The barrier for holes is the channel's valence edge less the insulator's, and that for electrons is the insulator's conduction edge less the channel's. By our own rule, the glass's valence edge passes over one filled level for every 20 anions, which in oxides usually puts it 0.2 to 0.7 eV under the highest, and with nitrogen can put it further. Its conduction edge passes over up to as many empty levels that are spread over fewer than ten atoms.", "run_times": ["r²SCAN and HSE06 on the channel's crystal in our DFT code (8 atoms): 279 s on 16 vCPUs (AMD EPYC).", "melt, quench and vibrations of the glass with PET-MAD, 6 runs (114 atoms): 1,312 to 3,942 s each on 4 vCPUs (AMD EPYC, Intel Xeon).", "r²SCAN relaxation of the glass in our DFT code, 6 runs (114 atoms): 257 to 960 s each on 16 vCPUs (AMD EPYC, Intel Xeon).", "levels of the glass in our DFT code, once with HSE06 and twice with dielectric-dependent PBE0, 6 runs (114 atoms): 387 to 901 s each on 16 vCPUs (AMD EPYC, Intel Xeon).", "melt and quench of the insulator on the channel with PET-MAD, 10 runs (259 atoms): 632 to 3,123 s each on 16 vCPUs (AMD EPYC, Intel Xeon).", "r²SCAN relaxation of the stack in our DFT code, 10 runs (259 atoms): 286 to 473 s each on 16 vCPUs (AMD EPYC, Intel Xeon)."]}